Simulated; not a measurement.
{"formula": "VFeSi", "space_group": "Pnma", "property": "magnetic ground state among collinear orders", "method": {"name": "r²SCAN", "program": "dft", "known_error": "On metals of V to Ni other than oxides and halides in our tests, it told rightly whether a magnet has a net moment or is an antiferromagnet in 82 of 96, made strong magnets' net moments 14% too large on average, and gave moments to 13 of 22 that have no magnetic order. Its competing phases and elements may have used any of our builds. Put on one zero, their energies agreed within 0.13 meV per atom in nine of ten, but about one magnetic run in fifty ended in another state."}, "notes": ["The moments are spins alone, and a site's is that within a sphere whose radius is about 0.4 of its atom's shortest bond.", "r²SCAN puts the magnetic metals Cr, Fe and Co too low in energy beside many of their compounds, so one that has been made can seem unstable, most of all where that element is among its competing phases.", "Plain r²SCAN's moments in the antiferromagnetic metals that we tested were about right where the measured ones are large, but 1 to 2 μB too high where those are about 2 μB or less. Plain r²SCAN also gives moments, small or large, to many metals that have no magnetic order."], "caution": "Some of these results are doubtful; see the notes after them.", "values": {"magnetic_order": "antiferromagnetic", "kind_of_order_is_decided_in_this_method": true, "net_moment_μB_per_formula_unit": 0.0, "site_moments_μB": {"V": [0.64, -0.64, 0.56, -0.56], "Fe": [2.28, -2.28, 2.18, -2.18], "Si": [0.06, -0.06, 0.03, -0.03]}, "list_of_orders": [{"order": "the ground state's order (spins opposed in none of the Fe–Fe pairs at 2.51 Å, half of the Fe–V pairs at 2.68 Å, none at 2.87 Å and half of the Fe–Fe pairs at 4.17 Å)", "energy_meV_per_magnetic_atom": -29}, {"order": "spins opposed in none of the Fe–Fe pairs at 2.51 Å and all at 4.17 Å (0.1 μB on V)", "energy_meV_per_magnetic_atom": -25}, {"order": "spins opposed in none of the Fe–Fe pairs at 2.51 Å, none of the Fe–V pairs at 2.68 Å, half at 2.87 Å and half of the Fe–Fe pairs at 4.17 Å (0.3 μB on V)", "energy_meV_per_magnetic_atom": -22}, {"order": "parallel spins (0.2 μB on V)", "energy_meV_per_magnetic_atom": 0}, {"order": "spins opposed in all of the Fe–Fe pairs at 2.51 Å, none of the Fe–V pairs at 2.68 Å, all at 2.87 Å and all of the Fe–Fe pairs at 4.17 Å (0.3 μB on V)", "energy_meV_per_magnetic_atom": 44}]}, "structure": {"cell": {"a": 6.211, "b": 3.251, "c": 7.362}, "sites": [["V", "4c", 0.039, 0.25, 0.1576], ["Fe", "4c", 0.1359, 0.25, 0.5639], ["Si", "4c", 0.2617, 0.25, 0.8612]], "relaxed_in": "r²SCAN", "starting_structure": "a calculated one from the Open Quantum Materials Database"}, "ground_state": {"method": "r²SCAN", "program": "dft", "energy_above_hull_meV_per_atom": 18}, "notes_on_the_results": {"notes": ["By their coarse meshes of k-points, the list's energies can be several meV off.", "The crystal's relaxation moved far from the starting structure.", "Spins are parallel out to 2.53 Å, and opposed in half of the Fe–V pairs at 2.68 Å and in none at 2.83 Å.", "This is the lowest state found from 25 collinear starts. The list's distances and energies, per V or Fe atom, are from rougher runs with fewer k-points, on the structure relaxed from parallel spins. With the two compared states relaxed and with the full k-points, this state lies 34 meV per V or Fe atom below parallel spins. The list leaves out further states, from +29 up.", "In its magnetic order, a distortion strains the crystal by up to 0.3% and shifts atoms by up to 0.02 Å, which is averaged out in the structure that is given."]}}